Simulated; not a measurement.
{"subject": "Diffusion of one Mn adatom on Ir(110)", "series": ["Adatoms on Ir(110), in which the adatom changes", "Mn adatoms on metals' fcc (110) faces, in which the substrate's metal changes"], "substrate": "The cell has Ir₈₄ and one adatom, in 10.83 × 11.49 Å at 90°, and is 23.6 Å high. It was cut from the fcc crystal (a = 3.830 Å in PBEsol), with close-packed rows along x, and its lowest 36 atoms are held. The clean slab was relaxed in each semilocal method, also from one random shake, which found nothing lower by over 0.02 eV. No other reconstruction was tried, whatever the real face does.", "method": {"PBEsol": "Plane-wave PAW in the DFT code, with a cutoff of 420 eV (the middle of a smooth one), 3 × 3 k-points centred on Γ, Gaussian smearing of 0.15 eV extrapolated to zero, and a dipole correction. Spin is collinear, with a free moment. Each site and saddle is converged to 0.03 eV/Å on DFT's own forces, and each saddle's DFT curvature along its path is negative or nearly zero, unless a doubt says otherwise. Forces had an SCF tolerance of 1e-6 eV an atom, which is looser than the default. Each energy had the default, and the program's search for lower electronic states. In a magnetic slab that search keeps the order of the slab's moments.", "r²SCAN+rVV10": "Converged in the same way at its own lattice constant (+0.1%), with a cutoff of 570 eV. Its points began at PBEsol's, and it had no search of its own for other sites or paths.", "RPBE": "Converged in the same way at its own lattice constant (+1.5%), with a cutoff of 420 eV. Its points began at PBEsol's, and it had no search of its own for other sites or paths.", "search": "The learned potential PET-OMat-S v1.0.0, corrected to this case's 24 PBEsol points, proposed the structures. From 9 unlike places it found 1 site and traced 2 paths between sites, and 2 exchanges with one surface atom, of which DFT followed the lowest if it came within about 0.6 eV of the hops. Every energy here is DFT's, but which sites a saddle joins, and the stability of each point in other directions, rest on that corrected potential.", "left_out": "The energies have no zero-point or thermal part, and no spin–orbit coupling. The cell is neutral, and the surface has no defects but those named."}, "known_errors": ["Against 87 measured barriers on flat faces, mostly of metals, r²SCAN+rVV10's median error is 26% (0.08 eV), more often too high than too low, which misses our mark of 20%. Between cases that share an adatom or a substrate and differ by over 0.1 eV, it has the right order in 169 of 186 pairs, with a mean error of 47% of the mean difference. The measurements have errors too, and those of different laboratories sometimes differ severalfold. On the 67 that all three have, the median errors are 25% in r²SCAN+rVV10, 26% in PBEsol and 19% in RPBE.", "Against 26 measured adsorption energies of metal atoms, nearly all on metals, r²SCAN+rVV10's median error is 26% (0.53 eV; always guessing the measured median gives 15%), and it binds too strongly in 21. That misses our mark of 10%.", "A harder search from other starts, begun on another potential, was made for 24 random cases of this sort. It changed none of 31 barriers by over 0.03 eV, and 2 more had a value in only one of the searches. Rearranged structures are only met by chance, and it met one over 0.1 eV below the usual search's lowest in 1 of those cases. In one its lowest site was 1.6 eV (20%) higher.", "In 15 random cases on flat metals, two more layers with a finer k-mesh and more vacuum changed barriers by a mean of 0.01 eV (2% of their mean size) and at most 0.03 eV, and adsorption energies by a mean of 0.04 eV (1% or less of their mean size) and at most 0.14 eV. In 1 case the larger cell gave no barrier. In one more the two cells' lowest sites were unlike structures, 2.8 eV apart.", "In 11 random cases on flat metals, a wider cell changed barriers by a mean of 0.01 eV (3% of their mean size) and at most 0.07 eV, and adsorption energies by a mean of 0.04 eV (1% of their mean size) and at most 0.11 eV. In one more the two cells' lowest sites were unlike structures, 1.1 eV apart."], "meanings": "An adsorption energy is from the clean slab and the free atom, and is negative where the atom binds. A barrier for hopping is the highest saddle on the lowest route that was found from the adatom's lowest site to a copy of it, less that site's energy. A structure counts as rearranged, and not as a site, if an atom of the slab has left its place, or if the adatom lies over 2 Å below where it would touch the slab from above (by covalent radii). In an exchange the adatom takes a surface atom's place, and that atom becomes the adatom. Its barrier also counts from the lowest site.", "doubts": ["Some of these results are doubtful; see the notes after them."], "energies_eV": {"barrier for hopping, in the easiest direction": {"PBEsol": 0.532, "r²SCAN+rVV10": 0.434, "RPBE": 0.431}, "barrier for hopping, in any other direction": {"PBEsol": 1.376, "r²SCAN+rVV10": 1.247, "RPBE": 1.128}, "barrier for exchange with a surface atom": {"PBEsol": 1.155, "r²SCAN+rVV10": 1.106, "RPBE": 1.042}, "adsorption energy": {"PBEsol": -5.051, "r²SCAN+rVV10": -4.699, "RPBE": -3.975}}, "agreement_between_methods": ["The barrier for hopping spans 0.101 eV among these 3 methods, or 22% of their mean size.", "The adsorption energy spans 1.076 eV among these 3 methods, or 24% of their mean size.", "Of the easiest hop and exchange, the easiest hop is lower in PBEsol, r²SCAN+rVV10 and RPBE.", "They agree on the sign of each energy that more than one of them gives."], "rates_per_second": {"about": "At 25, 100, 250 and 400 °C, for crossing one copy of that saddle from the site that its barrier counts from, by transition-state theory with no tunnelling or recrossing. Every method takes PBEsol's prefactors, which treat the adatom alone, on a held slab, as a quantum harmonic oscillator. The prefactors haven't been checked against measurements, and an error of 0.1 eV in a barrier changes a rate 49-fold at 25 °C and 5.6-fold at 400 °C.", "hopping, in the easiest direction": {"prefactor": "2.7e12, 2.7e12, 2.7e12, 2.7e12 (from vibrations of 2.8, 4.9 and 6.4 THz at the site, and 5.2 and 6.4 THz across the saddle)", "PBEsol": "2.7e3, 1.7e5, 2.0e7, 2.8e8", "r²SCAN+rVV10": "1.2e5, 3.7e6, 1.8e8, 1.5e9", "RPBE": "1.4e5, 4.0e6, 1.9e8, 1.6e9", "fastest_over_slowest": "51, 23, 9.4, 5.7"}, "hopping, in any other direction": {"prefactor": "3.4e12, 3.4e12, 3.4e12, 3.4e12 (from vibrations of 2.8, 4.9 and 6.4 THz at the site, and 4.3 and 6.0 THz across the saddle)", "PBEsol": "1.9e-11, 8.9e-7, 1.9e-1, 1.7e2", "r²SCAN+rVV10": "2.9e-9, 4.9e-5, 3.3e0, 1.6e3", "RPBE": "2.9e-7, 2.0e-3, 4.6e1, 1.2e4", "fastest_over_slowest": "1.6e4, 2.2e3, 2.4e2, 72"}, "exchange with a surface atom": {"prefactor": "2.7e12, 2.7e12, 2.7e12, 2.7e12 (assumed to be that for hopping in the easiest direction, so these rates may be tenfold off or more)", "PBEsol": "8.0e-8, 6.7e-4, 2.0e1, 6.0e3", "r²SCAN+rVV10": "5.4e-7, 3.1e-3, 5.9e1, 1.4e4", "RPBE": "6.5e-6, 2.3e-2, 2.4e2, 4.2e4", "fastest_over_slowest": "81, 34, 12, 7"}}, "routes_in_PBEsol": {"barrier for hopping, in the easiest direction": "The route runs along the close-packed rows. On the corrected potential the route has 1 move, of 2.7 Å, and advances by (-2.7, 0.0) Å.", "barrier for hopping, in any other direction": "The route runs across the close-packed rows. On the corrected potential the route has 1 move, of 3.8 Å, and advances by (0.0, 3.8) Å.", "barrier for exchange with a surface atom": "On the corrected potential the Ir atom that is pushed out ends 4.8 Å from where the adatom was, across the close-packed rows."}, "sites_and_saddles_in_PBEsol": {"lowest site": {"place": "a hollow of the trough", "nearest_neighbours_A": "1 Ir at 2.47, 4 Ir at 2.63", "height_over_the_clean_slab's_outermost_atom_A": 1.23, "most_displaced_atom_of_the_slab": "Ir, by 0.06 Å", "adatom's_Bader_charge_e": 0.71, "adatom's_Hirshfeld_moment_muB": 3.75, "cell's_moment_muB": 3.43, "change_in_the_work_function_eV": -0.23, "atoms_around_the_adatom_A": "Mn 0.00 0.00 0.00; Ir 0.00 0.00 -2.47; Ir 1.35 1.90 -1.20; Ir 1.35 -1.90 -1.20; Ir -1.35 1.90 -1.20; Ir -1.35 -1.90 -1.20; Ir 2.72 0.00 -2.41; Ir -2.72 0.00 -2.41"}, "saddle of the hop in the easiest direction": {"energy_over_the_lowest_site_eV": 0.532, "place": "a long bridge, in the trough", "nearest_neighbours_A": "2 Ir at 2.40, 2 Ir at 2.85", "height_over_the_clean_slab's_outermost_atom_A": 1.34, "most_displaced_atom_of_the_slab": "Ir, by 0.09 Å", "adatom's_Bader_charge_e": 0.72, "adatom's_Hirshfeld_moment_muB": 4.04, "cell's_moment_muB": 3.81, "change_in_the_work_function_eV": -0.3, "adatom's_rough_share_of_the_motion_along_the_path": 0.98, "atoms_around_the_adatom_A": "Mn 0.00 0.00 0.00; Ir 0.00 -2.00 -1.33; Ir 0.00 2.00 -1.33; Ir -1.36 0.00 -2.50; Ir 1.36 0.00 -2.50; Ir -2.71 -1.93 -1.32; Ir -2.71 1.93 -1.32; Ir 2.72 -1.93 -1.32; Ir 2.72 1.93 -1.32"}, "saddle of the hop in another direction": {"energy_over_the_lowest_site_eV": 1.376, "place": "a short bridge, on a row", "nearest_neighbours_A": "2 Ir at 2.36", "height_over_the_clean_slab's_outermost_atom_A": 1.92, "most_displaced_atom_of_the_slab": "Ir, by 0.10 Å", "adatom's_Bader_charge_e": 0.61, "adatom's_Hirshfeld_moment_muB": 4.08, "cell's_moment_muB": 3.8, "change_in_the_work_function_eV": -0.54, "adatom's_rough_share_of_the_motion_along_the_path": 0.96, "atoms_around_the_adatom_A": "Mn 0.00 0.00 0.00; Ir 1.44 0.00 -1.87; Ir -1.44 0.00 -1.87; Ir 0.00 -1.90 -3.09; Ir 0.00 1.90 -3.10; Ir 1.35 -3.83 -1.92; Ir -1.35 -3.83 -1.92; Ir 1.35 3.83 -1.92; Ir -1.35 3.83 -1.92; Ir 4.07 0.00 -1.92; Ir -4.07 0.00 -1.92"}, "saddle of the exchange": {"energy_over_the_lowest_site_eV": 1.155, "nearest_neighbours_A": "1 Ir at 2.37, 3 Ir at 2.53", "height_over_the_clean_slab's_outermost_atom_A": 0.86, "most_displaced_atom_of_the_slab": "Ir, by 1.00 Å, with its neighbours 1 Mn at 2.37, 2 Ir at 2.51, 2 Ir at 2.76 Å", "adatom's_Bader_charge_e": 0.74, "adatom's_Hirshfeld_moment_muB": 3.53, "cell's_moment_muB": 3.05, "change_in_the_work_function_eV": -0.07, "adatom's_rough_share_of_the_motion_along_the_path": 0.23, "atoms_around_the_adatom_A": "Mn 0.00 0.00 0.00; Ir 0.00 -2.34 -0.35; Ir 1.37 0.44 -2.08; Ir -1.37 0.44 -2.08; Ir 0.00 2.38 -0.86; Ir -2.59 -1.52 -0.82; Ir 2.59 -1.52 -0.82; Ir -2.71 2.35 -0.84; Ir 2.71 2.35 -0.84; Ir 0.00 -1.48 -3.44; Ir 0.00 2.35 -3.47"}, "end of the exchange": {"nearest_neighbours_A": "1 Ir at 2.62, 1 Ir at 2.63, 3 Ir at 2.68, 1 Ir at 2.70, 1 Ir at 2.72, 1 Ir at 2.78", "height_over_the_clean_slab's_outermost_atom_A": 0.09, "most_displaced_atom_of_the_slab": "Ir, by 2.74 Å, with its neighbours 2 Ir at 2.52, 1 Ir at 2.53, 1 Ir at 2.69, 1 Mn at 2.70 Å", "place": "in the place of the atom that it pushed out", "adatom's_Bader_charge_e": 0.82, "adatom's_Hirshfeld_moment_muB": 3.51, "cell's_moment_muB": 3.66, "change_in_the_work_function_eV": -0.12, "atoms_around_the_adatom_A": "Mn 0.00 0.00 0.00; Ir 1.34 -1.85 -1.28; Ir 1.30 1.92 -1.24; Ir -1.38 -1.85 -1.35; Ir -0.04 0.04 -2.68; Ir -1.40 1.92 -1.24; Ir -1.56 -1.86 1.17; Ir 2.72 0.05 -0.10; Ir -2.78 -0.01 -0.04; Ir -0.03 -3.72 -0.04; Ir 2.66 0.05 -2.70; Ir -2.75 0.05 -2.70; Ir -0.05 3.86 -0.10"}}, "clean_surface": {"work_function_eV": {"PBEsol": 5.07, "r²SCAN+rVV10": 5.05, "RPBE": 4.83}, "top_layer's_d_band_centre_from_the_Fermi_level_eV": {"PBEsol": {"Ir": -2.09}}, "largest_Hirshfeld_moment_of_an_atom_muB": {"PBEsol": 0.0, "r²SCAN+rVV10": 0.41, "RPBE": 0.0}}, "free_atom": {"moment_muB": {"PBEsol": 5.0, "r²SCAN+rVV10": 5.0, "RPBE": 5.0}}, "notes_on_the_results": {"doubts": ["For the saddle of the hop in the easiest direction and clean slab, the program warned in r²SCAN+rVV10 that it couldn't confirm the electronic state as the lowest.", "The clean slab is magnetic in r²SCAN+rVV10 (up to 0.41 μB on an atom), but not in PBEsol and RPBE. That magnetism may be an error of the functional, which its values then carry."]}, "run_times": ["r²SCAN+rVV10 relaxation of a bulk metal in the DFT code (1 atoms): 12 s on 8 vCPUs (AMD EPYC).", "r²SCAN+rVV10 relaxation of a clean slab (84 atoms): 2,723 s on 16 vCPUs (AMD EPYC).", "PBEsol relaxation of a bulk metal in the DFT code (1 atoms): 8 s on 8 vCPUs (AMD EPYC).", "PBEsol relaxation of a clean slab, 2 runs (84 atoms): 101 to 340 s each on 16 vCPUs (AMD EPYC).", "search for sites and paths on the learned potential PET-OMat-S v1.0.0 (85 atoms): 84 s on 8 vCPUs (Intel Xeon).", "PBEsol single points that steer the search in the DFT code, 6 runs (85 atoms): 12 to 20 s each on one H100.", "search for sites and paths on the learned potential PET-OMat-S v1.0.0, corrected to the DFT points so far, 3 runs (85 atoms): 130 to 257 s each on 8 vCPUs (AMD EPYC, Intel Xeon).", "PBEsol points that settle a minimum, and its search for lower states, in the DFT code, 2 runs (85 atoms): 45 to 60 s each on one H100.", "PBEsol points that settle a saddle, and its search for lower states, in the DFT code, 3 runs (85 atoms): 36 to 66 s each on one H100.", "PBEsol single point of a clean slab, with the search for lower states, in the DFT code (84 atoms): 331 s on 16 vCPUs (AMD EPYC).", "PBEsol states of a free atom in the DFT code (1 atoms): 10 s on 8 vCPUs (AMD EPYC).", "PBEsol single points for the adatom's vibrations in the DFT code, 3 runs (85 atoms): 30 to 37 s each on one H100.", "r²SCAN+rVV10 single point of a clean slab, with the search for lower states, in the DFT code (84 atoms): 2,561 s on 16 vCPUs (AMD EPYC).", "r²SCAN+rVV10 states of a free atom in the DFT code (1 atoms): 38 s on 8 vCPUs (AMD EPYC).", "r²SCAN+rVV10 points that settle a minimum, and its search for lower states, in the DFT code (85 atoms): 90 s on one H100.", "r²SCAN+rVV10 points that settle a saddle, and its search for lower states, in the DFT code, 3 runs (85 atoms): 95 to 125 s each on one H100.", "RPBE relaxation of a bulk metal in the DFT code (1 atoms): 9 s on 8 vCPUs (AMD EPYC).", "RPBE relaxation of a clean slab, 2 runs (84 atoms): 121 to 388 s each on 16 vCPUs (AMD EPYC).", "RPBE single point of a clean slab, with the search for lower states, in the DFT code (84 atoms): 353 s on 16 vCPUs (AMD EPYC).", "RPBE states of a free atom in the DFT code (1 atoms): 13 s on 8 vCPUs (AMD EPYC).", "RPBE points that settle a minimum, and its search for lower states, in the DFT code (85 atoms): 35 s on one H100.", "RPBE points that settle a saddle, and its search for lower states, in the DFT code, 3 runs (85 atoms): 44 to 70 s each on one H100."]}